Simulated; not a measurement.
{"material": "amorphous Ga₂Hf₂O₇ on Si₃Ge", "family": "amorphous insulators on silicon, germanium and other cubic channels", "design": {"channel": "Si3Ge", "host": "Hf", "guest": "Ga", "share": 0.5, "nitrogen": 0}, "what": "band alignment of amorphous Ga₂Hf₂O₇ and Si₃Ge(001), as the mean of 10 stacks", "method": "A stack is periodic, with two abrupt interfaces on Si₃Ge(001), and has no native oxide, interlayer, hydrogen or fixed charge. The insulator has just enough extra anions to take the electrons of the faces' cut bonds. The channel is an unstrained, ordered cell of eight atoms, and not a random alloy. The insulator was melted and quenched between the faces by the learned potential PET-MAD, with every mass set to 25 u, under restraints that keep the channel whole, its back bonds free of anions, the anions apart and the film unpolarised. Then r²SCAN relaxed it for up to about eight steps at one k-point, with the channel's inner planes held, and lined up the two sides by the potentials at their atoms. The insulator's edges are medians over 6 cells of the glass alone, which PET-MAD quenched and r²SCAN relaxed. They are from PBE0 with 1/ε∞ of exact exchange, in one snapshot of PET-MAD's zero-point and 300 K vibrations. The channel's edges are HSE06's at r²SCAN's lattice, with the valence edge raised as spin–orbit coupling raises r²SCAN's. The code is our DFT code, but for the channel's lattice and spin–orbit shift and the glass's ε∞, which are VASP's. The optical permittivity is from r²SCAN in VASP.", "check_against_measurements": {"summary": "This method failed its check, against internal photoemission from one group on 12 channels and photoemission from seven groups on silicon. Between channels, a change in the insulator's conduction edge over the channel's valence edge was 0.68 eV off (root mean square), where 0.5 was allowed and predicting no change gives 0.70. A change of insulator was 0.69 eV off for electrons, against 0.64, and 0.87 for holes, against 0.92. Without silica, both were about twice as far off as predicting no change. Against internal photoemission, the conduction edges of insulators other than silica lay 0.5 eV too low on silicon, on average, and 0.5 eV too high on germanium. Barriers for holes were 0.7 eV too high on average, and Al₂O₃'s and HfO₂'s on silicon 0.9 to 2.3 eV too high. Nine of the alloy channels weren't compared, SiGe among them. The channel's gap, which the barrier for electrons subtracts, is unchecked, as are the density, the permittivity and the bonds.", "properties": {}}, "caveats": ["The potential feels no long-range field, and it sets where the ions near the interface end up, and so the interface's dipole. Melting eight pairs again in r²SCAN moved their mean barriers by up to 0.7 eV, and the standard errors leave that out.", "A stack has a gap if r²SCAN gives it over 0.3 eV at its one k-point. The others are averaged in, and the mean is unsound if they are the majority.", "By our own rule, a cell is partly crystallised if its cations' strongest Bragg peak is over half a perfect crystal's. Glassy ones have 0.15 to 0.4 of it, and some lie between.", "The hybrid's gaps of these glasses can miss those of real films by about 2 eV either way. Silica's is 9.9 eV against a measured 8.9 (Afanas'ev and Stesmans, 2000)."], "against_photoemission": "This very pair wasn't compared. In the check's Al₂Hf₂O₇ on Si, the insulator's conduction edge over the channel's valence edge is 0.76 eV below one group's measured value, and the barrier for holes is 1.77 eV above one group's measured value. In the check's HfO₂ on Si, the insulator's conduction edge over the channel's valence edge is 0.65 eV below the median of 3 series of measurements (whose values span 0.1 eV), and the barrier for holes is 1.12 eV above the median of 6 series of measurements (whose values span 0.6 eV). In the check's Hf₀.₇Si₀.₃O₂ on Si, the insulator's conduction edge over the channel's valence edge is 0.37 eV below the median of 2 series of measurements (whose values span 0.5 eV), and the barrier for holes is 1.20 eV above the median of 2 series of measurements (whose values span 0.6 eV). In the check's Hf₀.₉Si₀.₁O₂ on Si, the insulator's conduction edge over the channel's valence edge is 0.25 eV below one group's measured value, and the barrier for holes is 0.63 eV above one group's measured value. This design may miss by another amount.", "percent_of_stacks_with_a_gap": 60.0, "channel_gap_ev": 0.915, "values": {"electron_barrier_ev": 1.142, "hole_barrier_ev": 3.539, "insulator_gap_ev": 5.597, "density_g_cm3": 7.171, "optical_permittivity": 3.766}, "standard_errors_of_sampling": {"electron_barrier_ev": 0.178, "hole_barrier_ev": 0.169, "insulator_gap_ev": 0.079, "density_g_cm3": 0.077, "optical_permittivity": 0.031}, "standard_deviation_between_stacks_ev": 0.525, "with_the_glass_edges_from": {"r2scan": {"electron_barrier_ev": 0.456, "hole_barrier_ev": 2.473}, "hse06": {"electron_barrier_ev": 0.817, "hole_barrier_ev": 3.212}, "dielectric_dependent_pbe0_at_rest": {"electron_barrier_ev": 1.219, "hole_barrier_ev": 3.721}}, "partly_crystallised_but_counted_with_the_rest": {"stacks": "0 of 10", "cells_of_the_glass": "0 of 6"}, "definitions": "The barrier for holes is the channel's valence edge less the insulator's, and that for electrons is the insulator's conduction edge less the channel's. By our own rule, the glass's valence edge passes over one filled level for every 20 anions, which in oxides usually puts it 0.2 to 0.7 eV under the highest, and with nitrogen can put it further. Its conduction edge passes over up to as many empty levels that are spread over fewer than ten atoms.", "run_times": ["r²SCAN and HSE06 on the channel's crystal in our DFT code (8 atoms): 120 s on 16 vCPUs (Intel Xeon).", "melt, quench and vibrations of the glass with PET-MAD, 6 runs (110 atoms): 1,076 to 1,685 s each on 4 vCPUs (Intel Xeon).", "r²SCAN relaxation of the glass in our DFT code, 6 runs (110 atoms): 216 to 539 s each on 16 vCPUs (AMD EPYC).", "levels of the glass in our DFT code, once with HSE06 and twice with dielectric-dependent PBE0, 6 runs (110 atoms): 463 to 854 s each on 16 vCPUs (AMD EPYC, Intel Xeon).", "melt and quench of the insulator on the channel with PET-MAD, 10 runs (225 atoms): 905 to 1,624 s each on 16 vCPUs (AMD EPYC, Intel Xeon).", "r²SCAN relaxation of the stack in our DFT code, 10 runs (225 atoms): 192 to 429 s each on 16 vCPUs (AMD EPYC, Intel Xeon)."]}